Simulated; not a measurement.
{"material": "amorphous SiO₂/largely crystalline HfO₂ with an oxide layer of 75% Ta and 25% Pr", "family": "dipole layers between amorphous silica and largely crystalline hafnia", "design": {"dopant": "Pr", "codopant": "Ta", "share": 75}, "added_cations_1e14_per_cm2": {"Pr": 1.81, "Ta": 5.44}, "method": "Learned potentials made this structure. NEP89 quenched the two films, and PET-MAD relaxed them, and then, with every mass set to 25 u, melted the middle of the stack at 5000 K, held it at 3200 K for 4.5 ps, cooled it to 1400 K in 9 ps and then to 100 K, and relaxed it. r²SCAN in our DFT code at 500 eV (PAW, Γ point, dipole correction) then relaxed it for up to 12 steps, towards 0.12 eV/Å. Atoms tagged 0 stayed where the potentials put them, and those tagged 2 moved as one body. The undoped stacks' and crystalline oxides' values were calculated beforehand in our DFT code, with the same PAW files. A threshold shift is the vacuum step of a blank, which is the same stack with a layer of HfO₂, less this stack's. The learned potential is poor for open 4f shells, so it melted La in place of Pr, and only the DFT relaxation tells the two apart. There Pr is trivalent, with its 4f electrons held in the core, so their levels are left out of the gap.", "check_against_measurements": "This method missed its check: for six elements, differences between mean shifts were 0.32 V off, where 0.25 was allowed and predicting no change gives 0.44. That supports a large change's direction, and not its size. The other quantities are unchecked. No measured shift was compared for Pr.", "limits": "There is no silicon channel, gate metal or fixed charge, and the layer was put at the interface by hand. The potentials have no explicit long-range electrostatics. PET-MAD's energies favour large dipoles more than r²SCAN's do, so it probably exaggerates differences between layers. The slab's free faces can set its gap. The melt's height is fixed by an assumed volume for each oxide, which the added thickness mostly repeats.", "note": "This is one small glass. Its step scatters from glass to glass by 0.6 to 1.2 V, depending on the layer, so only the mean of many is a prediction. A state's shares are as our DFT code divides it among the atoms, and another division would give other shares.", "caution": "Some of these results are doubtful; see the notes after them.", "zero_of_the_shifts": "The blank only adds HfO₂ to HfO₂, which should shift nothing, yet its vacuum step lies 0.26 ± 0.05 V from that of the stack with no layer, for an unknown cause. So the zero of these shifts is unsure by about that much, and those from the blank were mostly more negative than the measured ones. This layer's mean shift is negative from the blank and positive from the stack with no layer, so the calculation doesn't show which way it moves a threshold.", "threshold_shift_of_all_cells_V": {"mean": -0.26, "standard_error": 0.074, "cells": 127, "mean_from_the_stack_with_no_layer": 0.009}, "r2SCAN": {"vacuum_step_hafnia_less_silica_eV": -2.413, "slab_gap_eV": 3.437, "highest_filled_state_shares": {"O": 0.96, "Si": 0.03, "Hf": 0.0, "Pr": 0.0, "Ta": 0.0}, "lowest_empty_state_shares": {"O": 0.36, "Si": 0.0, "Hf": 0.11, "Pr": 0.01, "Ta": 0.52}, "threshold_shift_V": 0.469, "largest_force_left_eV_per_angstrom": 0.077, "dopants": {"Pr": {"effective_coordination_number": 4.12, "oxygen_bond_angstrom": 2.366, "share_of_its_oxygens_on_Si": 0.4, "share_of_its_oxygens_on_Hf": 0.5}, "Ta": {"effective_coordination_number": 5.32, "oxygen_bond_angstrom": 1.961, "share_of_its_oxygens_on_Si": 0.26, "share_of_its_oxygens_on_Hf": 0.56}}, "Si_O_Si_bridges": 43, "oxygens_on_one_Si": 10, "O_O_bonds": 0}, "structure_from_the_learned_potentials": {"cell_angstrom": [10.5, 10.5, 30.0], "elements": "O O O O O Si Si O Si Si Si Si O O O O O O Si O O O Si O Si Si O Si Si O O O O O O Si O O O O Si O O O O Si Si Si O O O Si Si Si O O O O O O O Si O O O Si O O Si Si O O Hf Hf O Hf Hf O Hf O O O O O Hf O O O O Hf O O Hf Hf Hf Hf Hf O Hf O O Hf Hf O O O O O O O O Hf O O Hf O Hf O O O O O Hf O O Hf O O O O O Hf O O O O Hf O Hf O O O Hf O O O O O Pr O O O O O Ta Ta Pr O O O Ta O Ta O Ta O O O Ta O", "tags": "11100010101011010011110001001100010111001110101101010011110111000111000021212112221112111112212111112221211122222222222121111112212221112112122211111111111111111111111111", "positions_angstrom": [[7.42, 0.88, 9.827], [1.217, 7.939, 9.832], [5.712, 8.362, 12.517], [3.056, 2.138, 5.454], [9.836, 2.84, 7.746], [6.588, 8.017, 8.703], [9.399, 5.383, 12.216], [6.633, 6.939, 7.499], [2.77, 8.243, 9.483], [5.746, 5.693, 7.011], [6.326, 1.556, 10.856], [9.728, 3.36, 6.192], [9.214, 9.721, 10.704], [3.473, 1.813, 13.685], [7.892, 8.933, 8.549], [1.349, 2.107, 12.296], [4.562, 0.267, 6.621], [6.863, 2.815, 7.686], [5.096, 7.529, 11.286], [9.989, 6.171, 13.551], [1.644, 3.628, 14.502], [6.258, 7.377, 10.153], [1.737, 2.535, 6.287], [1.404, 1.349, 7.364], [3.181, 6.99, 6.867], [0.722, 6.402, 10.116], [0.522, 5.616, 8.696], [4.098, 9.515, 7.488], [9.171, 10.376, 12.2], [2.301, 10.024, 14.521], [2.936, 9.624, 8.639], [5.341, 8.984, 8.377], [10.031, 4.957, 6.317], [9.355, 1.475, 12.018], [1.696, 6.51, 6.465], [0.024, 2.418, 11.425], [3.734, 8.264, 10.773], [4.569, 6.076, 11.802], [3.284, 7.019, 8.501], [5.412, 4.876, 8.372], [2.387, 2.895, 13.228], [0.365, 1.937, 9.889], [6.76, 2.356, 12.168], [1.871, 3.975, 7.056], [0.588, 5.754, 15.83], [6.883, 3.196, 6.092], [3.068, 5.544, 12.149], [10.15, 6.826, 15.023], [3.531, 8.483, 6.365], [7.444, 9.704, 16.176], [0.426, 2.668, 5.332], [0.663, 9.786, 14.536], [5.512, 3.273, 8.487], [0.095, 1.511, 8.319], [9.846, 6.357, 10.962], [7.873, 5.119, 12.556], [1.955, 5.792, 11.008], [6.096, 8.659, 18.488], [6.562, 4.777, 5.962], [5.535, 0.235, 11.437], [7.721, 10.071, 12.884], [8.472, 10.234, 9.347], [9.449, 0.382, 8.221], [4.343, 6.039, 6.286], [8.344, 2.953, 5.484], [6.092, 9.926, 12.747], [5.486, 2.633, 9.957], [0.411, 8.256, 15.04], [0.892, 5.282, 7.157], [4.426, 1.811, 6.245], [4.299, 2.592, 7.668], [5.72, 2.302, 5.396], [7.413, 1.717, 24.238], [0.429, 2.744, 20.5], [2.16, 0.574, 24.658], [0.403, 7.934, 20.519], [3.912, 1.724, 24.238], [9.251, 1.646, 20.676], [9.36, 0.122, 19.177], [2.157, 5.827, 24.666], [0.41, 2.977, 22.659], [9.16, 8.267, 24.607], [0.621, 1.356, 18.873], [8.797, 1.277, 17.612], [3.86, 2.636, 20.588], [5.665, 0.573, 24.661], [5.81, 4.422, 17.297], [5.908, 1.637, 17.891], [2.082, 1.568, 20.96], [7.32, 2.354, 20.637], [5.427, 2.11, 15.546], [0.408, 5.502, 22.851], [3.908, 6.977, 24.236], [2.108, 0.078, 19.523], [9.161, 9.635, 23.129], [5.85, 5.114, 19.224], [7.403, 8.154, 20.326], [5.83, 6.758, 20.587], [7.213, 1.264, 16.348], [0.141, 4.004, 18.844], [9.158, 5.825, 24.668], [0.41, 1.72, 24.239], [5.662, 9.638, 23.133], [3.702, 1.186, 19.084], [5.66, 5.829, 24.665], [2.16, 9.305, 21.071], [7.625, 6.347, 18.681], [8.768, 7.073, 15.895], [7.413, 0.252, 22.84], [5.66, 3.016, 24.613], [9.161, 3.012, 24.621], [2.159, 9.641, 23.129], [2.157, 8.268, 24.602], [0.409, 8.228, 22.649], [7.411, 6.974, 24.238], [0.409, 0.255, 22.843], [9.16, 4.384, 23.146], [7.42, 2.975, 22.66], [5.656, 8.27, 24.608], [4.036, 6.472, 18.771], [3.911, 8.229, 22.649], [3.071, 1.728, 16.431], [2.133, 5.283, 19.083], [2.131, 4.139, 20.779], [3.657, 9.083, 18.968], [5.436, 0.103, 19.191], [4.283, 9.66, 16.495], [7.415, 8.224, 22.651], [3.909, 5.502, 22.852], [5.59, 9.288, 20.961], [3.914, 0.255, 22.845], [5.66, 4.39, 23.143], [2.162, 3.015, 24.613], [5.5, 1.476, 20.815], [9.43, 4.268, 21.059], [5.632, 4.017, 20.971], [0.408, 6.976, 24.235], [0.314, 6.402, 19.01], [4.025, 7.805, 20.57], [9.159, 0.569, 24.659], [9.197, 9.325, 20.977], [7.412, 5.501, 22.852], [2.157, 4.388, 23.142], [3.912, 2.977, 22.656], [3.104, 6.992, 16.277], [5.908, 7.251, 16.455], [2.622, 6.115, 13.619], [8.209, 2.634, 15.338], [0.044, 2.429, 16.418], [7.64, 3.914, 19.333], [8.572, 8.736, 18.541], [10.403, 9.826, 13.089], [0.553, 9.305, 19.055], [3.248, 3.956, 12.352], [2.449, 5.35, 15.374], [7.585, 8.082, 17.016], [6.597, 3.742, 13.809], [0.105, 0.444, 15.504], [7.383, 0.374, 19.72], [9.055, 6.81, 20.733], [3.804, 0.567, 15.066], [2.488, 4.393, 17.172], [4.364, 7.971, 17.271], [4.15, 4.358, 15.291], [9.176, 5.32, 19.484], [4.043, 3.829, 18.958], [2.223, 6.812, 20.55], [5.379, 10.397, 14.117], [4.393, 3.253, 16.893], [10.144, 3.965, 11.756]]}, "structure_after_r2SCAN": {"cell_angstrom": [10.5, 10.5, 30.0], "elements": "O O O O O Si Si O Si Si Si Si O O O O O O Si O O O Si O Si Si O Si Si O O O O O O Si O O O O Si O O O O Si Si Si O O O Si Si Si O O O O O O O Si O O O Si O O Si Si O O Hf Hf O Hf Hf O Hf O O O O O Hf O O O O Hf O O Hf Hf Hf Hf Hf O Hf O O Hf Hf O O O O O O O O Hf O O Hf O Hf O O O O O Hf O O Hf O O O O O Hf O O O O Hf O Hf O O O Hf O O O O O Pr O O O O O Ta Ta Pr O O O Ta O Ta O Ta O O O Ta O", "tags": "11100010101011010011110001001100010111001110101101010011110111000111000021212112221112111112212111112221211122222222222121111112212221112112122211111111111111111111111111", "positions_angstrom": [[7.546, 0.856, 9.881], [1.283, 7.884, 9.926], [5.77, 8.229, 12.532], [3.056, 2.138, 5.454], [9.836, 2.84, 7.746], [6.588, 8.017, 8.703], [9.562, 5.197, 12.173], [6.633, 6.939, 7.499], [2.806, 8.24, 9.497], [5.746, 5.693, 7.011], [6.427, 1.518, 10.874], [9.728, 3.36, 6.192], [9.382, 9.601, 10.586], [3.727, 1.512, 13.498], [7.892, 8.933, 8.549], [1.551, 1.877, 12.15], [4.562, 0.267, 6.621], [6.863, 2.815, 7.686], [5.141, 7.461, 11.255], [10.38, 5.887, 13.41], [1.922, 3.329, 14.332], [6.322, 7.372, 10.15], [1.737, 2.535, 6.287], [1.404, 1.349, 7.364], [3.181, 6.99, 6.867], [0.8, 6.332, 10.112], [0.522, 5.616, 8.696], [4.098, 9.515, 7.488], [9.423, 10.117, 12.118], [2.645, 9.638, 14.265], [2.936, 9.624, 8.639], [5.341, 8.984, 8.377], [10.031, 4.957, 6.317], [9.574, 1.23, 12.105], [1.696, 6.51, 6.465], [0.151, 2.228, 11.425], [3.801, 8.242, 10.771], [4.658, 5.956, 11.629], [3.284, 7.019, 8.501], [5.412, 4.876, 8.372], [2.65, 2.615, 13.035], [0.404, 1.857, 9.871], [6.888, 2.308, 12.175], [1.871, 3.975, 7.056], [0.851, 5.457, 15.72], [6.883, 3.196, 6.092], [3.206, 5.322, 11.961], [10.456, 6.528, 14.867], [3.531, 8.483, 6.365], [7.794, 9.211, 15.879], [0.426, 2.668, 5.332], [0.994, 9.455, 14.311], [5.512, 3.273, 8.487], [0.095, 1.511, 8.319], [9.922, 6.203, 10.938], [8.063, 5.045, 12.649], [2.044, 5.603, 10.891], [6.422, 8.096, 18.2], [6.562, 4.777, 5.962], [5.738, 0.13, 11.478], [7.983, 9.76, 12.801], [8.529, 10.192, 9.335], [9.449, 0.382, 8.221], [4.343, 6.039, 6.286], [8.344, 2.953, 5.484], [6.353, 9.742, 12.696], [5.553, 2.559, 9.946], [0.672, 7.972, 14.927], [0.892, 5.282, 7.157], [4.426, 1.811, 6.245], [4.299, 2.592, 7.668], [5.72, 2.302, 5.396], [7.785, 1.102, 23.916], [0.78, 2.184, 20.16], [2.532, -0.042, 24.335], [0.765, 7.386, 20.203], [4.285, 1.108, 23.915], [9.611, 1.08, 20.333], [9.711, -0.436, 18.817], [2.529, 5.212, 24.343], [0.782, 2.362, 22.336], [9.532, 7.651, 24.284], [0.975, 0.82, 18.542], [9.11, 0.678, 17.272], [4.222, 2.072, 20.254], [6.037, -0.042, 24.338], [6.16, 3.964, 16.989], [6.463, 0.967, 17.694], [2.437, 1.006, 20.634], [7.675, 1.736, 20.304], [5.665, 1.828, 15.429], [0.78, 4.887, 22.528], [4.28, 6.362, 23.913], [2.462, -0.461, 19.201], [9.533, 9.019, 22.806], [6.242, 4.579, 18.931], [7.788, 7.627, 20.029], [6.22, 6.192, 20.274], [7.481, 0.777, 16.012], [0.402, 3.424, 18.484], [9.53, 5.21, 24.346], [0.782, 1.104, 23.916], [6.034, 9.023, 22.81], [4.082, 0.638, 18.777], [6.032, 5.214, 24.342], [2.508, 8.751, 20.747], [7.985, 5.766, 18.35], [9.018, 6.588, 15.621], [7.785, -0.364, 22.518], [6.032, 2.4, 24.29], [9.533, 2.396, 24.298], [2.532, 9.025, 22.806], [2.529, 7.653, 24.279], [0.781, 7.613, 22.326], [7.783, 6.359, 23.915], [0.781, -0.36, 22.52], [9.532, 3.769, 22.823], [7.792, 2.359, 22.337], [6.028, 7.654, 24.285], [4.399, 5.956, 18.468], [4.283, 7.614, 22.326], [3.341, 1.388, 16.235], [2.545, 4.806, 18.842], [2.485, 3.565, 20.47], [4.005, 8.547, 18.69], [5.811, -0.462, 18.904], [4.564, 9.283, 16.274], [7.787, 7.608, 22.328], [4.281, 4.886, 22.53], [5.946, 8.701, 20.671], [4.286, -0.36, 22.522], [6.032, 3.774, 22.82], [2.534, 2.399, 24.29], [5.853, 0.892, 20.526], [9.808, 3.701, 20.742], [5.971, 3.428, 20.643], [0.78, 6.361, 23.912], [0.702, 5.83, 18.764], [4.421, 7.245, 20.256], [9.531, -0.047, 24.336], [9.607, 8.739, 20.668], [7.784, 4.886, 22.529], [2.529, 3.772, 22.819], [4.284, 2.362, 22.333], [3.314, 6.658, 16.071], [6.165, 6.82, 16.093], [2.78, 5.88, 13.441], [8.476, 2.31, 15.225], [0.24, 2.086, 16.228], [7.989, 3.347, 19.046], [8.908, 8.18, 18.234], [10.691, 9.459, 12.884], [0.914, 8.75, 18.727], [3.428, 3.733, 12.15], [2.641, 5.06, 15.135], [7.854, 7.607, 16.716], [6.88, 3.617, 13.918], [0.494, 0.16, 15.222], [7.768, -0.304, 19.522], [9.4, 6.251, 20.418], [4.071, 0.257, 14.889], [2.764, 4.032, 16.898], [4.666, 7.552, 16.98], [4.435, 4.15, 15.019], [9.524, 4.762, 19.175], [4.359, 3.329, 18.635], [2.615, 6.265, 20.296], [5.844, 10.263, 14.153], [4.594, 3.009, 16.566], [10.236, 3.752, 11.749]]}, "notes_on_the_results": {"known_limit": "Where our DFT code holds a lanthanide's 4f shell in the core, it uses pslibrary's PAW files with an added f projector. That projector was set by agreement with VASP, so a repeat in VASP isn't wholly independent. "}, "run_times": ["melt and quench of 2 cells with the learned potential PET-MAD, 64 runs (170 atoms): 3,091 to 5,997 s each on 4 vCPUs (AMD EPYC, Intel Xeon).", "r²SCAN relaxation in our DFT code, 128 runs (170 atoms): 136 to 836 s each on 16 vCPUs (AMD EPYC, Intel Xeon).", "HSE06 single point in our DFT code, 4 runs (170 atoms): 491 to 578 s each on 16 vCPUs (AMD EPYC)."]}